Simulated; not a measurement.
{"formula": "Ba2ZnMoO6", "space_group": "Fm-3m", "property": "spin–orbit splittings at the band edges", "method": {"name": "r²SCAN with spin–orbit coupling", "program": "dft", "known_error": "In our tests on 11 semiconductors with no atom heavier than tellurium, r²SCAN's split-off energies were typically 5% under the measured ones (in Carrier and Wei, arXiv:cond-mat/0403409), while its gaps are usually too narrow, and its spin splittings have had only one test against measurement (Sakano et al., arXiv:1205.3005)."}, "notes": ["The bands, and so the gap, were made self-consistent with spin–orbit coupling, with no atom moved.", "The crystal has an inversion, which with time reversal keeps every level twofold, so no band's spins are split.", "The remaining notes are on the crystal's structure and ground state.", "The gap in r²SCAN is typically 20 to 30% too narrow, by our tests."], "values": {"r²SCAN_gap_without_the_coupling_eV": 2.58, "r²SCAN_gap_with_the_coupling_eV": 2.56, "valence_top_at": "L", "conduction_bottom_at": "X", "valence_spin_splitting_meV": 0, "valence_spin_splitting_coefficient_α_eV_Å": 0, "conduction_spin_splitting_meV": 0, "conduction_spin_splitting_coefficient_α_eV_Å": 0}, "structure": {"cell": {"a": 8.111}, "sites": [["Ba", "8c", 0.25, 0.25, 0.25], ["Zn", "4a", 0, 0, 0], ["Mo", "4b", 0.5, 0.5, 0.5], ["O", "24e", 0.2626, 0, 0]], "relaxed_in": "r²SCAN", "starting_structure": "a calculated one from the Materials Cloud three-dimensional crystals database, as copied in the data set Massive Atomic Diversity"}, "ground_state": {"method": "r²SCAN", "program": "dft", "energy_above_hull_meV_per_atom": 0, "magnetic_order": "none"}, "notes_on_the_results": {"notes": ["Without the coupling, neither edge is a threefold level that lies clear of the other bands, so no split-off energy is given."]}, "run_times": {"this_property": ["r²SCAN+SOC single point with band energies (10 atoms, 4×4×4 k-mesh, with a search for the band edges): 23 s on 16 vCPUs (AMD EPYC)."]}}